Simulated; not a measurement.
{"property": "adsorption energy", "adsorbate": "NO", "adsorbate_name": "nitric oxide", "adsorbate_formula": "NO", "surface": "a free monolayer of WSe₂", "series": ["Adsorption of light diatomic gases on a free monolayer of WSe₂, changing the molecule", "Adsorption of NO on layered materials, changing the material"], "definition": "The energy of the slab with one adsorbate, less those of the relaxed clean slab and the free adsorbate, so that a negative one means binding. It has no zero-point, thermal or spin–orbit term.", "method": "Plane-wave PAW DFT, with a dipole correction and Gaussian smearing of 0.01 eV, extrapolated to none. r²SCAN+rVV10 relaxed the slabs at a cutoff of 570 eV with a shifted 2×2 mesh. rev-vdW-DF2, RPBE-D3, HSE06-D3 and ωB97M-V are self-consistent single points on those structures, at 510 eV (570 for ωB97M-V). D3 is the dftd3 library's, with zero damping for RPBE and Becke–Johnson damping for HSE06. The free adsorbate is in a box, at Γ. The DFT code's cutoffs are the middle of a smooth edge, and its single points have its search for lower electronic states. Its runs with the adsorbate are spin-polarised, with the total moment held.", "slab": "The sheet has the bulk crystal's lattice, and one atom is held so that it can't drift. Its cell has 32 Se and 16 W, and one adsorbate on one side, which is 0.66 per nm².", "search": "The learned potential PET-MAD with D3 proposed poses from 80 starts and 24 further moves. DFT took a few steps in 11 trials, and went on to relax 5. The search was for the whole molecule, and didn't look for its reactions, whose products may lie much lower. Starts were put in contact, so a barrier may lie between the gas and a structure here.", "known_errors": "Against 9 measured energies of hydrocarbons, N₂ and CO on graphite or graphene, r²SCAN+rVV10 passed our check. It missed them by 0.01 eV on average (3% of their mean), and changes between like cases by 0.02 eV (7%). The other methods' errors in the energies were 6% in rev-vdW-DF2 and 6% in RPBE-D3. None of those adsorbates was a radical or a reactive fragment, so this case counts as unchecked. In 76 adsorptions of molecules on silicon and, less often, its oxide and nitride, mostly weak ones, the mean differences from our values corrected to CCSD(T) were 8% (0.05 eV) for r²SCAN+rVV10, 10% for rev-vdW-DF2, 12% for ωB97M-V, 15% for RPBE-D3 and 17% for HSE06-D3. In 70 random cases, two searches that were at least as thorough as this one differed by over 0.05 eV in five (by up to 1.2 eV, or about 50%), and in a sixth only one of them found a minimum with the molecule whole. So a lower structure is missed in a few per cent or more. In 25 cases, 1.3 to 2 times the area moved the energy by 0.02 eV on average (1%), and 0.19 at most. In 27 cases on nine crystalline faces, a slab half as thick again moved it by 0.01 eV on average (1%) and 0.08 at most, but on rutile TiO₂(110) the thickness moved it by up to 0.3 eV (12%).", "adsorption_energy_eV": {"r²SCAN+rVV10": -0.14, "rev-vdW-DF2": -0.13, "RPBE-D3": -0.14, "HSE06-D3": -0.15, "ωB97M-V": -0.12}, "agreement": "The 5 functionals agree on the sign. They span 0.03 eV, or 21% of r²SCAN+rVV10's value.", "in_r²SCAN+rVV10": {"geometry": {"about": "A bond here is a distance within 0.4 Å of the sum of two covalent radii, or 0.3 Å with H.", "binding": "No atom of it is within bonding distance of the surface, and it has no ordinary hydrogen bond.", "pair_that_comes_nearest_to_a_bond_ang": {"adsorbate N to surface Se": 3.2}, "height_of_its_lowest_N_over_the_outermost_Se_ang": 2.92, "its_most_changed_bonds_free_and_adsorbed_ang": {"N–O": [[1.146, 1.148]]}, "largest_move_in_the_slab_but_for_H_ang": {"Se": 0.01}, "shortest_distance_to_its_periodic_images_ang": 12.07}, "parts_of_the_energy_eV": {"straining_the_slab": 0.0, "straining_the_adsorbate": 0.0, "joining_the_two_in_those_shapes": -0.14}, "rVV10's_term_within_the_whole_eV": -0.09, "bader_charges_e": {"net_on_the_adsorbate's_atoms": -0.03}, "dipole_of_the_free_adsorbate_debye": 0.18, "shift_of_the_vacuum_level_on_adsorption_eV": 0.0, "moments_muB": {"free_adsorbate": 1.0, "clean_slab": 0.0, "slab_with_the_adsorbate": 1.0, "of_which_on_the_adsorbate_by_hirshfeld": 0.98}, "vibrations": {"about": "Harmonic and unscaled. The slab is fixed. Modes against the surface are rough, and those under 100 cm⁻¹ aren't listed.", "free_per_cm": [1957], "adsorbed_per_cm": [1919, 116], "change_of_zero_point_energy_on_adsorption_eV": 0.02}, "structure": {"about": "In Å, from the slab's nearest atom, with z along the outward normal.", "cell_ang": [[13.2, 0.0, 0.0], [-6.6, 11.431, 0.0], [0.0, 0.0, 20.0]], "adsorbate": ["N -1.31 -0.01 2.92", "O -1.79 1.01 3.11"], "nearest_atoms_of_the_slab": ["Se 0.00 0.00 0.00", "Se -3.31 0.00 0.00", "Se -1.65 2.86 0.01", "Se -1.65 -2.86 0.01", "W -1.65 0.95 -1.66", "Se -4.95 2.86 0.00", "Se 1.65 2.86 0.00", "Se 1.65 -2.86 0.00", "W 0.00 -1.91 -1.66", "W -3.30 -1.90 -1.66"]}}, "orbital_levels_from_the_vacuum_eV": {"about": "A thin slab's edges differ from a thick crystal's, and may be those of either face. An empty level within 1.2 eV of the vacuum is left out.", "r²SCAN+rVV10": {"clean_slab_over_the_whole_zone": {"highest_filled": -5.35, "lowest_empty": -3.65}, "free_adsorbate": {"highest_filled": -4.91, "lowest_empty": -3.91}, "clean_slab_on_the_mesh": {"highest_filled": -5.4, "lowest_empty": -3.58}, "with_the_adsorbate_on_the_mesh": {"highest_filled": -4.94, "lowest_empty": -3.94, "shares_of_those_on_the_adsorbate": [0.97, 0.93]}}, "HSE06": {"clean_slab_over_the_whole_zone": {"highest_filled": -5.48, "lowest_empty": -3.44}, "free_adsorbate": {"highest_filled": -5.95, "lowest_empty": -3.13}, "clean_slab_on_the_mesh": {"highest_filled": -5.54, "lowest_empty": -3.36}, "with_the_adsorbate_on_the_mesh": {"highest_filled": -5.53, "lowest_empty": -3.36, "shares_of_those_on_the_adsorbate": [0.01, 0.01]}}}, "runs_below": "They are those on the slab with its adsorbate, and any that ran out of memory. The references' had like inputs, and are left out with their warnings. The first steps were stopped after six on purpose, which the DFT code can call a failure.", "run_times": ["search for poses with the learned potential PET-MAD-S 1.6.0 and D3 (50 atoms): 383 s on 16 vCPUs (AMD EPYC).", "r²SCAN+rVV10 first steps from several poses in the DFT code, 3 runs (50 atoms): 700 to 2,704 s each on 8 vCPUs (AMD EPYC, Intel Xeon).", "r²SCAN+rVV10 relaxation, 5 runs (50 atoms): 155 to 2,580 s each on 8 vCPUs (AMD EPYC, Intel Xeon).", "run in the DFT code that needed more memory: 880 s on 8 vCPUs (Intel Xeon).", "r²SCAN+rVV10 forces at displaced structures, for vibrations, in the DFT code (50 atoms): 930 s on 16 vCPUs (AMD EPYC).", "r²SCAN+rVV10 single point (50 atoms): 1,116 s on 8 vCPUs (AMD EPYC).", "rev-vdW-DF2 and RPBE single points (50 atoms): 1,214 s on 8 vCPUs (Intel Xeon).", "run in the DFT code that needed more memory, 2 runs: 2,124 to 13,696 s each on 16 vCPUs (AMD EPYC, Intel Xeon).", "HSE06 single point (50 atoms): 1,766 s on 32 vCPUs (Intel Xeon).", "ωB97M-V single point (50 atoms): 7,207 s on 32 vCPUs (AMD EPYC)."]}